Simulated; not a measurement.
{"formula": "DyVO4", "space_group": "I4_1/a", "property": "effective masses", "method": {"name": "r²SCAN without spin–orbit coupling or phonons, as the bare bands' conductivity masses, averaged over each edge's carriers at 300 K", "program": "Our DFT code and BoltzTraP2 26.3.1"}, "notes": ["A carrier's mass is the harmonic mean over directions.", "The distance to the next band is the least at one k-point, among the states within 0.1 eV of the edge.", "Real 4f levels, which are left out, can lie within the gap, and then take the place of a band edge.", "The remaining notes are on the crystal's structure and ground state.", "Dy is calculated as trivalent, with its 4f electrons held in the core, so their moment and levels are left out. Its PAW file is pslibrary's, regenerated with an added f projector that was set by agreement with VASP.", "The gap in r²SCAN is usually too narrow, but the 4f levels that are left out, above all Pr's and Tb's, can really lie inside a wide gap, and make the real one narrower still."], "caution": "Some of these results are doubtful; see the notes after them.", "structure": {"origin_choice": 2, "cell": {"a": 5.02, "c": 11.179}, "sites": [["Dy", "4a", 0, 0.25, 0.125], ["V", "4b", 0, 0.25, 0.625], ["O", "16f", 0.145, 0.0039, 0.2945]], "relaxed_in": "r²SCAN", "starting_structure": "a calculated one from the Open Quantum Materials Database"}, "values": {"electron_mass_mₑ": 3.2, "electron_masses_by_direction_mₑ": {"in the ab plane": 2.3, "along c": 15}, "electron_density_of_states_mass_mₑ": 3.8, "effective_density_of_conduction_states_at_300_K_per_cm3": 1.9e+20, "conduction_bottom_at": "Γ", "distance_to_the_next_conduction_band_eV": 0.0, "hole_mass_mₑ": 3.0, "hole_masses_by_direction_mₑ": {"in the ab plane": 2.2, "along c": 9.7}, "hole_density_of_states_mass_mₑ": 5.8, "effective_density_of_valence_states_at_300_K_per_cm3": 3.5e+20, "valence_top_at": "Γ", "distance_to_the_next_valence_band_eV": 0.0}, "ground_state": {"method": "r²SCAN", "program": "our DFT code", "energy_above_hull_meV_per_atom": 22, "magnetic_order_without_4f_moments": "none"}, "notes_on_the_results": {"notes": ["Two bands meet at the valence top, to within 5 meV.", "The remaining notes are on the crystal's structure and ground state.", "The crystal lies 22 meV per atom above another structure of this formula, a measured one (COD 1526060) in space group I4_1/amd."], "on_the_method": {"known_error": "We have no test on bands as narrow as its electrons', whose masses depend strongly on the functional, and whose real carriers often hop as small polarons."}}, "run_times": {"this_property": ["Our DFT code, r²SCAN single point with band energies (12 atoms, 75 k-points, bands at 67 k-points): 10 s on 4 vCPUs (AMD EPYC).", "Our DFT code, r²SCAN single point with band energies, 4 runs (12 atoms, 75 k-points): from 9 s (bands at 259 k-points) to 12 s (bands at 288 k-points) on 16 vCPUs (AMD EPYC), summing to 43 s.", "BoltzTraP2, band interpolation and Boltzmann transport (12 atoms, 8 bands, 586 irreducible k-points): 9 s on 4 vCPUs (AMD EPYC).", "Together these used 13 vCPU-minutes."]}}